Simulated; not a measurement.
{"formula": "Fe2Rh3Pt2", "space_group": "Cmmm", "property": "optical response and colour of a metal", "method": {"name": "r²SCAN", "program": "dft", "known_error": "In our tests on 21 metals, its reflectance near 633 nm missed the measured one by 4 percentage points in the median, but by 19 to 28 in copper, TiN and AuAl₂, and in an earlier test by 38 in VN."}, "notes": ["The spectrum is that of independent particles, without local fields or spin–orbit coupling. The free electrons' damping isn't calculated, but taken as 0.1 eV. The transitions between bands are smeared by 0.1 eV, and their lifetimes, which would smooth peaks and dips, are left out.", "A reflectance is a flat surface's at normal incidence, and the colour is that of its mirror reflection in daylight. They and ε are means over polarisations. The film is free-standing and has that mean ε, and the sunlight is AM1.5G. The sphere is far smaller than the wavelength, and a value for a range is a mean over photon energy.", "These are the figures of the magnetic order that is given, and can change much with that order. The plasma energy and colour can be far off if the moments are false.", "The lowest plasmon is taken as the first energy at which ε₁ rises through zero with an ε₂ under 2, or under 5 if that zero is sharp.", "The remaining notes are on the crystal's structure and ground state.", "r²SCAN puts the magnetic metals Cr, Fe and Co too low in energy beside many of their compounds, so one that has been made can seem unstable, most of all where that element is among its competing phases.", "r²SCAN can give a metal moments that are too large, or that the real one lacks, and can choose the wrong order."], "structure": {"cell": {"a": 2.7, "b": 26.908, "c": 2.71}, "sites": [["Fe", "4i", 0, 0.1382, 0], ["Rh", "2a", 0, 0, 0], ["Rh", "4j", 0, 0.4299, 0.5], ["Pt", "4j", 0, 0.2945, 0.5]], "relaxed_in": "r²SCAN", "starting_structure": "a calculated one from the Alexandria database"}, "values": {"unscreened_plasma_energy_of_free_electrons_eV": 5.59, "least_unscreened_plasma_energy_over_polarisations_eV": 2.41, "polarisation_of_plasmon_and_onset": "along c", "lowest_plasmon_eV": null, "interband_onset_eV": null, "reflectance_percent": {"450 nm": 72, "550 nm": 71, "633 nm": 73, "650 nm": 73}, "permittivity_at_633_nm": {"ε1": -19, "ε2": 31}, "interband_ε2": {"0.5 eV": 173, "0.75 eV": 105, "1 eV": 75, "1.25 eV": 51, "1.5 eV": 41, "2 eV": 30, "3 eV": 14, "5 eV": 5.7}, "plasmonic_quality_−ε1/ε2_at_633_nm": 0.62, "colour_CIELAB": {"L*": 88, "a*": 1, "b*": 0, "C*": 1}, "sunlight_absorbed_by_an_opaque_piece_percent": 24, "daylight_through_a_10_nm_film_percent": 13, "width_of_hyperbolic_range_eV": 0.0, "absorption_of_a_small_sphere_in_water_um2_per_um3": {"400 to 700 nm": 9.2, "700 to 1350 nm": 2.3}, "mean_interband_ε2_from_800_to_2500_nm": 82}, "ground_state": {"method": "r²SCAN", "program": "dft", "energy_above_hull_meV_per_atom": 113, "magnetic_order": "antiferromagnetic"}, "notes_on_the_results": {"notes": ["The free electrons' plasma energy is 5.59 eV (6.5 along a, 2.4 along b and 6.7 along c). The plasmon is given for light polarised along c, where the crystal conducts best. That polarisation's ε₁ first rises through zero at 9.11 eV, but with an ε₂ of 2.1 that is too damped to count as a plasmon. With such a loss a zero counts only if its width is under a fifth of its energy, and this one's width is 9.11 eV. That polarisation has no plasmon up to 24 eV.", "For light polarised along c, the ε₂ of the transitions between bands is already over 1 at 0.3 eV, the lowest energy that is looked at, so no onset is given.", "The absorption of a small sphere of it in water has no strong, clear peak between 0.5 and 5 eV, but rises to 89 μm² per μm³ by 5 eV. The sphere's plasmon needs ε₁ near −3.5 and a small ε₂.", "From 0.3 eV, the lowest energy that is looked at, to 0.90 eV, ε₁ is negative for one polarisation and positive for another. But to count as hyperbolic it has to be larger in size than ε₂ in both, and no such range is 0.05 eV wide. Within that stretch it comes nearest at 0.30 eV, where ε is −407 + 428i along a, 88 + 210i along b and −370 + 414i along c."]}, "run_times": {"this_property": ["r²SCAN single point with independent-particle optics (7 atoms, 900 k-points, 129 bands, k·p interpolation between the k-points, spin-polarised): 3.1 min on 16 vCPUs (Intel Xeon)."]}}